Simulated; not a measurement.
{"formula": "NiRh2Pt6", "space_group": "C2/m", "property": "band gap", "method": {"name": "HSE06, without phonons or spin–orbit coupling", "program": "dft", "known_error": "In our tests HSE06 closed several narrow gaps, of up to 0.3 eV, and an optical one of 0.75 eV. A zero can also be false where the real crystal has a lower symmetry."}, "notes": ["The remaining notes are on the crystal's structure and ground state.", "The magnetic orders were compared without spin–orbit coupling, which is strong on Rh, and can change which is lowest.", "r²SCAN can give a metal moments that are too large, or that the real one lacks, and can choose the wrong order."], "values": {"band_gap_eV": 0.0}, "structure": {"cell": {"a": 8.685, "b": 3.875, "c": 8.21, "beta": 108.22}, "sites": [["Ni", "2a", 0, 0, 0], ["Rh", "4i", 0.3351, 0, 0.4469], ["Pt", "4i", 0.0012, 0, 0.3297], ["Pt", "4i", 0.3333, 0, 0.1089], ["Pt", "4i", 0.3339, 0, 0.7778]], "relaxed_in": "r²SCAN", "starting_structure": "a calculated one from the Alexandria database"}, "ground_state": {"method": "r²SCAN", "program": "dft", "energy_above_hull_meV_per_atom": 17, "band_gap_eV": 0.0, "band_gap_with_spin_orbit_eV": 0.0, "magnetic_order": "ferromagnetic"}, "notes_on_the_results": {"notes": ["Neither spin has a gap at the Fermi level in HSE06."]}, "run_times": {"this_property": ["HSE06 single point with band energies (9 atoms, 144 k-points, bands at 15 k-points, spin-polarised): 1.7 min on 16 vCPUs (AMD EPYC).", "HSE06 single point (9 atoms, 144 k-points, spin-polarised): 64 s on 16 vCPUs (AMD EPYC).", "Together these used 44 vCPU-minutes."]}}